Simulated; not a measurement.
{"formula": "Sr2IrO4", "space_group": "I4/mmm", "property": "orbital make-up of the electronic states", "method": {"name": "r²SCAN, with Löwdin's projections of the states", "program": "our DFT code", "known_error": "In our tests on 61 crystals, our DFT code and VASP agreed within 0.05 eV on a centre and 1 point on a share nine times in ten, but another choice of orbitals often changes a share by 10 to 60% of itself, and typically moves a centre by 0.1 eV, or by 0.3 for an early metal's d and 0.7 for a metal's p."}, "notes": ["Our DFT code projects the states on free atoms' orbitals, made orthogonal by Löwdin's method, and our own script averages over energy, so counts and shares are approximate.", "A shell's centre is the mean energy of the middle 80% of its filled states, over all its element's atoms, and its marks are the means around their 10% and 90% points. Its count includes its share of the bonds, so a formally empty shell has one too.", "What a shell has below the lowest energy that is counted, as in the 2s bands of N, O and F, is left out, so its count can be short.", "Energies are from the Fermi level, and states are counted down to −12 eV. A shell may have gaps between its marks, so its centre is a mean and needn't be a level. Weight in a distant band can pull a mark far out, and the centre too.", "Densities of states are of both spins, and are converged to about 5%, except beside narrow peaks and in dips. Those at the Fermi level are averaged over about 0.1 eV, so beside a steep edge they take in its tail.", "The rest of the states lies in shells that aren't named, such as most elements' outer s, or in no orbital, as between the atoms. Most metals' empty p shells aren't projected on, so their neighbours' counts and shares take in part of that weight.", "The empty d shell of Sr is projected on for the shares, and not for the counts.", "The d shell of Sr is wide enough to take in part of the neighbours' states, so its weight at the Fermi level can be too high.", "These states are calculated without spin–orbit coupling, which would split Ir 5d.", "The remaining notes are on the crystal's structure and ground state.", "A real form can lie above another if it is made at high pressure or temperature. DFT can also misrank two forms, as r²SCAN puts rutile above anatase, and hcp Co above bcc.", "Without a U, r²SCAN can turn an insulating oxide or halide with moments into a metal.", "The magnetic orders were compared without spin–orbit coupling, which is strong on Ir, and can change which is lowest.", "r²SCAN can give a metal moments that are too large, or that the real one lacks, and can choose the wrong order."], "caution": "The crystal's structure or ground state is in some doubt; see the notes after the results.", "structure": {"cell": {"a": 3.911, "c": 12.667}, "sites": [["Sr", "4e", 0, 0, 0.3538], ["Ir", "2a", 0, 0, 0], ["O", "4c", 0, 0.5, 0], ["O", "4e", 0, 0, 0.1626]], "relaxed_in": "r²SCAN", "starting_structure": "a calculated one from the Materials Project"}, "values": {"filled_shells": {"Ir 5d": {"electrons_per_atom": 6.7, "centre_eV": -4.09, "lower_mark_eV": -7.7, "upper_mark_eV": -0.4}, "O 2p": {"electrons_per_atom": 5.1, "centre_eV": -4.01, "lower_mark_eV": -7.1, "upper_mark_eV": -1.6}}, "states_at_the_fermi_level_per_eV_per_atom": 0.3, "mean_states_per_eV_per_atom_in_ranges_from_the_fermi_level": {"−1.5 to 0 eV": 0.44, "−0.3 to 0 eV": 0.36, "0 to 0.3 eV": 0.28, "0 to 1.5 eV": 0.14}, "shares_at_the_fermi_level_percent": {"Ir 5d": 57, "O 2p": 37, "Sr 4d": 4, "the rest": 2}, "states_at_the_fermi_level_per_eV_per_atom_of_its_element": {"Sr 4d": 0.039, "Ir 5d": 1.21, "O 2p": 0.19}}, "ground_state": {"method": "r²SCAN", "program": "our DFT code", "energy_above_hull_meV_per_atom": 26, "magnetic_order": "ferromagnetic", "kind_of_order_is_decided_in_this_method": false}, "notes_on_the_results": {"notes": ["Within 1.5 eV of the Fermi level the density of states, per eV and atom and averaged over about 0.1 eV, is highest (0.59) at −0.85 eV. It stays above half of that from −1.38 to +0.08 eV. Within 1.5 eV of the Fermi level it is lowest (0.041) at +0.90 eV.", "The remaining notes are on the crystal's structure and ground state.", "Another structure of this formula, a measured one (COD 1521812) in space group I4_1/acd, lies 19 meV per atom below the crystal.", "The magnetic order is undecided, since the lowest states are too close to rank with confidence.", "Spin–orbit coupling takes the ground state's density of states at the Fermi level from 0.30 to 0.36 per eV per atom.", "Spin–orbit coupling takes the ground state's largest spin moment from 0.42 to 0.14 μB."]}, "run_times": {"this_property": ["Our DFT code, r²SCAN single point with density of states, 2 runs (7 atoms, 10×10×10 k-mesh, 18×18×18 k-mesh for the density of states, spin-polarised): 18 to 40 s each on 16 vCPUs.", "Of these, the runs added for the analysis of the shells used 4.8 vCPU-minutes.", "Of these, the runs added for the analysis of the Fermi level used 11 vCPU-minutes."]}}